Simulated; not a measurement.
{"formula": "Sr3Mn2RhO9", "space_group": "P-3m1", "property": "lattice thermal conductivity", "of": {"temperature_K": 300}, "method": {"name": "harmonic phonons by finite displacements in r²SCAN+U", "program": "Our DFT code for the forces and phonopy 4.13 for the interpolation, with our own scripts for the force constants and sums", "known_error": "In our tests of r²SCAN, 11 of 136 crystals with a measured structure had an imaginary mode, and in 7 crystals whose lowest mode was at 20i to 73i cm⁻¹, VASP's lay within 9 cm⁻¹ of it."}, "notes": ["The electrons are smeared by 0.15 eV, which weakens any anomaly that comes from the Fermi surface.", "r²SCAN can invent an imaginary mode in a magnetic metal: in our test it gave a stable ferromagnet (hcp Co) a large one, in two programs.", "The k-points can move a metal's low modes far: in our tests a denser mesh raised one by half in one metal, and made a large imaginary one real in another.", "The remaining notes are on the crystal's structure and ground state.", "r²SCAN+U can choose the wrong magnetic order, or give one to a crystal that really has none."], "caution": "Some of these results are doubtful; see the notes after them.", "structure": {"cell": {"a": 5.45, "c": 6.689}, "sites": [["Sr", "1a", 0, 0, 0], ["Sr", "2d", "1/3", "2/3", 0.3311], ["Mn", "2d", "1/3", "2/3", 0.8385], ["Rh", "1b", 0, 0, 0.5], ["O", "3e", 0.5, 0, 0], ["O", "6i", 0.1699, 0.8301, 0.6702]], "relaxed_in": "r²SCAN+U (U = 1.7 eV on Mn)", "starting_structure": "a calculated one from the Alexandria database"}, "values": {"conductivity_W_per_m_K": null}, "ground_state": {"method": "r²SCAN+U", "program": "our DFT code", "energy_above_hull_meV_per_atom": 56, "magnetic_order": "ferromagnetic"}, "notes_on_the_results": {"notes": ["No conductivity was calculated, since the Boltzmann equation needs every phonon to be real.", "The imaginary modes weren't calculated again with more k-points, although too few can make one where the bands are steep.", "There are imaginary modes at 2 of the 4 wavevectors that were calculated. The lowest calculated mode is 114i cm⁻¹ at A. It has 100% of its kinetic energy on O. O moves furthest. So the crystal, as calculated, would distort at 0 K, unless zero-point motion prevents it. Heat can make such a structure stable, which harmonic phonons can't show.", "The remaining notes are on the crystal's structure and ground state.", "The crystal comes out as a metal with its U, which suits insulators: a U favours moments, and an order of charges or orbitals that would open a gap can be missed.", "The ground state leaves out spin–orbit coupling, which is strong on Rh, and can change or remove the moments, and with them the order and any gap."]}, "run_times": {"this_property": ["Our DFT code, r²SCAN+U single point, 57 runs (spin-polarised): from 8 s (15 atoms, 288 k-points) to 3.1 min (30 atoms, 144 k-points) on 16 vCPUs, summing to 74 min.", "phonopy, phonon spectrum and thermal properties from given force constants (15 atoms): 2 s on 4 vCPUs (Intel Xeon).", "phonopy, phonon density of states from given force constants (15 atoms): 2 s on 4 vCPUs (Intel Xeon).", "Together these used 20 vCPU-hours."]}}